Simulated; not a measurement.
{"formula": "K3CrPu3S8", "space_group": "R-3m", "property": "plasma frequency and Fermi velocity", "method": {"name": "r²SCAN+rVV10", "program": "The DFT code and BoltzTraP2 26.3.1", "known_error": "In our tests on 28 metals, its plasma frequencies missed the measured ones by 13% in the median and were mostly too high, most of all in the magnets Fe and FeSn, at 1.7 and 2.6 times the measured."}, "notes": ["BoltzTraP2 interpolated the bands from 189 irreducible k-points. The sums over the Fermi surface are at 300 K, without spin–orbit coupling. The plasma frequency is Drude's, unscreened. All electrons are taken to have one mean free path λ, which isn't calculated. Correlations that make electrons heavier are left out.", "In reality an actinide's 5f bands are much changed by spin–orbit coupling and by correlation, which are left out, so these figures are only a rough guide wherever those bands reach the Fermi level.", "These are the figures of the magnetic order that is given, and can change much with that order.", "The remaining notes are on the crystal's structure and ground state.", "A partly filled 5f shell has several states in r²SCAN, and a calculation can end in one that is up to 0.1 eV per atom above the lowest, with another gap and another ranking of the magnetic orders.", "Without a U, r²SCAN+rVV10 can turn an insulating sulfide or selenide with moments into a metal, as r²SCAN did GaV₄S₈ in our tests, though most such metals had no gap in HSE06 either.", "r²SCAN+rVV10 can give a metal moments that are too large, or that the real one lacks, and can choose the wrong order."], "caution": "Some of these results are doubtful; see the notes after them.", "values": {"plasma_frequency_eV": 0.31, "rms_fermi_velocity_1e5_m_per_s": 0.42, "resistivity_times_mean_free_path_1e-16_ohm_m2": 308, "lowest_plasma_frequency_eV": 0.03, "highest_plasma_frequency_eV": 0.38, "resistivity_times_mean_free_path_along_best_axis_1e-16_ohm_m2": 211, "resistivity_times_mean_free_path_along_worst_axis_1e-16_ohm_m2": null, "spin_polarisation_of_current_percent": 100}, "structure": {"cell": {"a": 7.923, "c": 22.052}, "sites": [["K", "9d", 0.5, 0, 0.5], ["Cr", "3a", 0, 0, 0], ["Pu", "9e", 0.5, 0, 0], ["S", "6c", 0, 0, 0.2637], ["S", "18h", 0.1526, 0.8474, 0.0621]], "relaxed_in": "r²SCAN+rVV10", "starting_structure": "a calculated one from the Alexandria database"}, "ground_state": {"method": "r²SCAN+rVV10", "program": "dft", "energy_above_hull_meV_per_atom": 38, "magnetic_order": "ferromagnetic", "kind_of_order_is_decided_in_this_method": false}, "notes_on_the_results": {"notes": ["The plasma frequency is 0.38 eV in the ab plane and 0.03 along c, with a root mean square of 0.31.", "The resistivity times λ is 211 × 10⁻¹⁶ Ω m² in the ab plane and 3900 along c, with a harmonic mean of 308. A product of over 999 isn't given as a value, since it is only rough, and the k-mesh's noise can make it far too low.", "The mean plasma frequency is 0.31 eV for the majority spin and 0.00 eV for the minority spin, which add in squares. In these sums the two spins have 0.56 and 0.00 states per eV and atom. With one relaxation time, the current's spin polarisation is 100%, in favour of the majority spin.", "A plasma frequency under 0.2 eV may be mostly the k-mesh's noise.", "The remaining notes are on the crystal's structure and ground state.", "The ground state's moments on plutonium are the spins alone, without the orbital moments that spin–orbit coupling brings. The real moments on plutonium, and their order, may be quite different, or they may vanish.", "The magnetic order is undecided, since the lowest states are too close to rank with confidence.", "The Cr ions lie on a symmetry axis and, by a rough count from the net moment, may have their d level partly filled, and no run started from a Jahn–Teller distortion that alternates from ion to ion. So r²SCAN+rVV10 could have missed a gap that needs such a distortion, or an order of the orbitals or charges.", "The ground state's Fermi level lies about 0.3 eV above a gap of about 0.3 eV, with 2 electrons between them for every 15 atoms, and less than 0.1 eV below a gap of about 0.4 eV, with 1 hole between them for every 15 atoms. r²SCAN puts the filled 5f levels of plutonium too high and the empty ones too low, which can close a gap, and then makes its magnetic order unreliable."]}, "run_times": {"this_property": ["r²SCAN+rVV10 single point with band energies, 5 runs (15 atoms, 400 k-points, spin-polarised): from 80 s (bands at 189 k-points) to 3.8 min (bands at 320 k-points) on 16 vCPUs, summing to 13 min.", "BoltzTraP2, band interpolation and Boltzmann transport, 3 runs (15 atoms, 6 bands): from 2 s (72 irreducible k-points) to 3 s (189 irreducible k-points) on 4 vCPUs (AMD EPYC), summing to 8 s.", "Together these used 3.5 vCPU-hours."]}}